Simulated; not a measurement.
{"formula": "Cs2Sn(NH2)6", "space_group": "P-3", "property": "point defect", "of": {"defect": "Al on Sn's site"}, "method": {"name": "HSE06 supercell at one k-point, with the atoms held where r²SCAN+rVV10 left them after a search in PBEsol, and corrected for its size", "program": "VASP 6.6.1, with our DFT code for the band gap and the permittivities, and pydefect 0.10.1 for the correction", "known_error": "Only two deep acceptors' levels were checked, which were 0.06 and 0.13 eV deeper than measured; it binds localised holes less deeply than our study in r²SCAN, by up to 2 eV in the widest gaps."}, "notes": ["Charges from +1 to −1 were calculated, in a supercell of 126 atoms whose images lie 11.9 Å apart. There, at one mean-value k-point, away from Γ, VASP relaxed ten defect structures with PBEsol, and then, with r²SCAN+rVV10, the best at each charge that the defect held. A relaxation stops, often at its first step in the second functional, once it is predicted to gain under 4 meV more in the first or 8 meV in the second, and that gain is counted. One that runs out of steps may have up to 50 meV left. The size correction (after Kumagai and Oba) uses a static permittivity of 5.7 to 6.5 by axis.", "This Al has no valence electron left to give once the defect's charge is −1, so at +1 the further holes are on the host's atoms. Only the nearest neighbours are listed, so longer bonds may be left out.", "The remaining notes are on the crystal's structure and ground state.", "The gap in r²SCAN+rVV10 is typically 20 to 30% too narrow, by our tests."], "caution": "Some of these results are doubtful; see the notes after them.", "structure": {"cell": {"a": 6.869, "c": 5.554}, "sites": [["Cs", "2d", "1/3", "2/3", 0.2402], ["Sn", "1a", 0, 0, 0], ["N", "6g", 0.1071, 0.3028, 0.7824], ["H", "6g", 0.0682, 0.2584, 0.6064], ["H", "6g", 0.1269, 0.7226, 0.7853]], "relaxed_in": "r²SCAN+rVV10", "starting_structure": "a calculated one from the Materials Project"}, "values": {"host_band_gap_eV": 4.25, "stable_charges": [1, -1], "transition_levels": [{"charges": "+1/-1", "above_valence_band_eV": 2.25, "below_conduction_band_eV": 2.0}]}, "ground_state": {"method": "r²SCAN+rVV10", "program": "our DFT code", "energy_above_hull_meV_per_atom": 0, "magnetic_order": "none"}, "notes_on_the_results": {"notes": ["VASP then ran HSE06 on three of the defect's structures and on the perfect cell, with the atoms held. Those are the states that were stable in r²SCAN or might become so, and the hybrid hasn't tested any other charge. The valence-band top is the perfect cell's highest level, moved by r²SCAN's step from its k-point to the true top, and the gap of 4.2 eV is HSE06's by our DFT code. These values leave out spin–orbit coupling, which narrows the ground state's gap by 0.03 eV.", "As the Fermi level rises through the gap, the defect's charge goes from +1 to −1. (+1/−1) lies 2.25 eV above the valence-band top and 2.00 eV below the conduction-band bottom. It takes more than one electron at once (negative U), and there the charge 0 lies 0.53 eV higher.", "Counting from the valence-band top, the study from r²SCAN+rVV10's energies, in the same gap, has (+1/0) unsettled at 1.66 eV; (0/−1) at 2.39 eV. That study's energy at a charge of 0 isn't plain r²SCAN's, whose self-interaction tends to spread a carrier. The trapped hole's energy is taken from its orbital, as calculated in the same structure without that carrier.", "At a charge of −1, it has 6 N at 2.07 Å, where Sn had 6 N at 2.19 Å. At a charge of +1, it has 5 N at 1.86 to 2.17 Å, where Sn had 6 N at 2.19 Å (of which 1 N is now 2.92 Å away), and lies 0.6 Å off the site, and 4 H atoms have moved 0.9 to 1.1 Å off their sites, and two N have formed a bond of 1.44 Å.", "With self-interaction taken out, the study in r²SCAN traps a hole 2.39 eV from the valence-band top, at a charge of 0. Methods can differ by half an eV or more on such a carrier, even on one structure.", "HSE06 often makes so wide a gap too narrow, by a few tenths of an eV or, in the widest, by over 2 eV, so levels may lie further from one edge or both than is given, and one just inside the true gap may be missed."]}, "run_times": {"this_property": ["Our DFT code, r²SCAN single point (21 atoms, 4×4×4 k-mesh): 10 s on 4 vCPUs (AMD EPYC).", "Our DFT code, r²SCAN single point (21 atoms, 180 k-points): 7 s on 16 vCPUs (AMD EPYC).", "Our DFT code, r²SCAN single point with band energies (21 atoms, 4×4×4 k-mesh, bands at 62 k-points): 8 s on 16 vCPUs (AMD EPYC).", "Our DFT code, r²SCAN single point with band energies (21 atoms, 4×4×4 k-mesh, bands at 3 k-points): 8 s on 4 vCPUs (AMD EPYC).", "Our DFT code, HSE06 single point (21 atoms, 36 k-points): 24 s on 16 vCPUs (AMD EPYC).", "Our DFT code, r²SCAN single point with band energies (21 atoms, 96 k-points, bands at 4 k-points): 12 s on 4 vCPUs (Intel Xeon).", "Our DFT code, r²SCAN DFPT Γ-point phonons, permittivity and Born charges with their ground state (21 atoms, 4×4×4 k-mesh, further k-points of its own for the field's response): 22 s on 16 vCPUs (AMD EPYC).", "pydefect, finite-size charge corrections, 17 runs: 2 to 4 s each on 4 vCPUs, summing to 42 s.", "Its runs, timed or not, include those on the perfect crystal, and the semilocal search for the defect's structures."]}}